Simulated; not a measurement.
{"formula": "NbCo3", "space_group": "P6_3mc", "property": "relaxed structure and ground state", "method": {"name": "r²SCAN", "program": "dft", "in_general": "The crystal is relaxed with density functional theory in a plane-wave PAW code, using r²SCAN, a meta-GGA functional, with spin. DFT starts from a learned potential's guess (PET-MAD or PET-OMat) where that lies near the starting structure, and from the starting structure too where the guess goes far. A few collinear magnetic orders are tried wherever a moment survives, and the relaxation keeps the starting symmetry unless such an order lowers it. All this is at 0 K, for perfectly ordered crystals, without zero-point energy, spin–orbit coupling, a Hubbard U or long-range dispersion forces.", "caveats": ["In our tests r²SCAN made most magnetic metals' net moments too large, a few by over half. A weak moment can be several times too large, and even a large one may not be real.", "r²SCAN puts the magnetic metals Cr, Fe and Co too low in energy beside many of their compounds, so one that has been made can seem unstable, most of all where that element is among its competing phases. In our tests, the formation energies of CoSb, Co₂P, Zr₂Co, HfCo₂, FeGe, FeSi and Cr₃Si lay about 0.1 to 0.2 eV per atom above measured ones, but those of Pt's alloys with Cr or Fe (CrPt₃, FePt, FePt₃ and Fe₃Pt) lay about as far below.", "The real crystal is a Laves phase of the MgNi₂ type, with Co on a quarter of the Nb sites. This is an ordered model of it."]}, "notes": ["r²SCAN puts the magnetic metals Cr, Fe and Co too low in energy beside many of their compounds, so one that has been made can seem unstable, most of all where that element is among its competing phases. In our tests, the formation energies of CoSb, Co₂P, Zr₂Co, HfCo₂, FeGe, FeSi and Cr₃Si lay about 0.1 to 0.2 eV per atom above measured ones, but those of Pt's alloys with Cr or Fe (CrPt₃, FePt, FePt₃ and Fe₃Pt) lay about as far below.", "In our tests r²SCAN made most magnetic metals' net moments too large, a few by over half. A weak moment can be several times too large, and even a large one may not be real."], "structure": {"cell": {"a": 4.724, "c": 15.598}, "sites": [["Nb", "2a", 0, 0, 0], ["Nb", "2a", 0, 0, 0.1912], ["Nb", "2b", "1/3", "2/3", 0.2621], ["Co", "2b", "1/3", "2/3", 0.4421], ["Co", "2b", "1/3", "2/3", 0.7232], ["Co", "2b", "1/3", "2/3", 0.9733], ["Co", "6c", 0.1644, 0.8356, 0.8506], ["Co", "6c", 0.4989, 0.5011, 0.5963]], "relaxed_in": "r²SCAN", "starting_structure": "a calculated one from the Materials Project", "before_relaxation": {"space_group": "P6_3mc", "cell": {"a": 4.72, "c": 15.472}, "sites": [["Nb", "2a", 0, 0, 0], ["Nb", "2a", 0, 0, 0.19], ["Nb", "2b", "1/3", "2/3", 0.2693], ["Co", "2b", "1/3", "2/3", 0.4484], ["Co", "2b", "1/3", "2/3", 0.7239], ["Co", "2b", "1/3", "2/3", 0.9725], ["Co", "6c", 0.1648, 0.8352, 0.8505], ["Co", "6c", 0.4997, 0.5003, 0.5988]]}}, "values": {"volume_Å3_per_atom": 12.56, "density_g_per_cm3": 8.92, "formation_energy_eV_per_atom": -0.034, "cohesive_energy_eV_per_atom": 5.19, "band_gap_eV": 0.0, "magnetic_order": "ferromagnetic", "net_spin_moment_μB_per_formula_unit": 4.92, "largest_atomic_spin_moment_μB": 1.82}, "notes_on_the_results": {"notes": ["Relaxed NbCo₃: space group P6_3mc, 24 atoms in the primitive cell, 12.56 Å³ per atom, 8.92 g/cm³", "Neighbours: Nb1 has 15 Co at 2.69 to 2.87 Å and 1 Nb at 2.98 Å. Nb2 has 12 Co (3 at 2.77, 6 at 2.79 and 3 at 2.83 Å) and 4 Nb (3 at 2.94 and 1 at 2.98 Å). Nb3 has 13 Co at 2.74 to 2.93 Å and 3 Nb at 2.94 Å. Co1 has 12 Co (9 at 2.76 and 3 at 2.77 Å) and 4 Nb (1 at 2.81 and 3 at 2.87 Å). Co2 has 6 Co (3 at 2.40 and 3 at 2.42 Å) and 6 Nb (3 at 2.77 and 3 at 2.79 Å) [icosahedron]. Co3 has 9 Co (6 at 2.36 and 3 at 2.77 Å) and 3 Nb at 2.76 Å [icosahedron]. Co4 has 8 Co (6 at 2.33 to 2.42 and 2 at 2.76 Å) and 4 Nb (1 at 2.69, 2 at 2.74 and 1 at 2.83 Å) [icosahedron]. Co5 has 7 Co (6 at 2.35 to 2.40 and 1 at 2.76 Å) and 5 Nb (2 at 2.79, 2 at 2.80 and 1 at 2.93 Å) [icosahedron].", "Formation energy: −0.034 eV per atom, from bcc Nb (space group Im-3m) and ferromagnetic fcc Co (space group Fm-3m, lower in r²SCAN than its usual form).", "Cohesive energy: 5.19 eV per atom, from free atoms. The elements' own are Nb 6.43, Co 4.73. The calculated values leave out spin–orbit coupling, which lowers the cohesive energy of this crystal by 0.10 eV per atom, to 5.09. That estimate has only the changes in the elements' own cohesive energies.", "Magnetism: ferromagnetic, with a net moment of 4.92 μB per formula unit (μ₀M = 1.142 T). The moments within atomic spheres, whose radii are about 0.4 of each atom's shortest bond and so grow with it, are Nb1 −0.28, Nb2 0.30, Co1 1.82, Co2 1.76, Co3 1.74, Co4 1.77, Co5 1.74 μB. The opposed moments on Nb are too small to count in the order's name, and over 0.5 μB they would make it ferrimagnetic.", "This is the lowest state found from 33 collinear starts. On the structure relaxed from parallel spins, rougher runs with fewer k-points give the states these energies in meV per Co, by the share of pairs that are opposed: parallel, 0; none of Co3–Co4 at 2.36 Å, half of Co3–Co5 at 2.36 Å, none of Co2–Co5 at 2.40 Å and none of Co2–Co4 at 2.42 Å, +14.2; none of Co3–Co4 at 2.36 Å, none of Co3–Co5 at 2.36 Å, all of Co2–Co5 at 2.40 Å and none of Co2–Co4 at 2.42 Å, +28. With each relaxed and with the full k-points, the best other state lies 10.7 meV per Co higher. The list leaves out further states, from +29 up.", "Band gap (r²SCAN): none, so it is a metal. The density of states at the Fermi level, averaged over about 0.1 eV, is 1.17 per eV per atom. Its spin polarisation is 28%, in favour of the minority spin."]}, "run_times": {"this_calculation": ["The learned potential PET-OMat, first guess at the structure, which DFT may not use (24 atoms): 7 s on 4 vCPUs (Intel Xeon).", "r²SCAN single point (24 atoms, 50 k-points, spin-polarised): 5.2 min on 4 vCPUs (Intel Xeon).", "r²SCAN single point, 12 runs (24 atoms, 192 k-points, spin-polarised, light settings): 46 s to 8.9 min each on 16 vCPUs, summing to 62 min.", "r²SCAN single point, 2 runs (spin-polarised, light settings): 8.1 min (24 atoms, 192 k-points) and 48 min (48 atoms, 128 k-points) on 32 vCPUs (Intel Xeon).", "r²SCAN relaxation, 5 runs (spin-polarised): from 58 s (24 atoms, 192 k-points, 7 steps) to 2.2 min (48 atoms, 128 k-points, 6 steps) on 16 vCPUs (AMD EPYC), summing to 6.6 min.", "r²SCAN single point (24 atoms, 192 k-points, light settings): 57 s on 4 vCPUs (Intel Xeon).", "r²SCAN single point, 22 runs (spin-polarised): from 19 s (24 atoms, 192 k-points, light settings) to 4.6 min (48 atoms, 96 k-points, light settings) on 16 vCPUs, summing to 20 min.", "r²SCAN single point, with its SCF unconverged, 2 runs (spin-polarised, light settings): 8.6 min (24 atoms, 192 k-points) and 9.2 min (48 atoms, 128 k-points) on 16 vCPUs (AMD EPYC).", "r²SCAN single point with band energies (24 atoms, 484 k-points, bands at 90 k-points, spin-polarised): 2.4 min on 16 vCPUs (AMD EPYC).", "Together these used 59 vCPU-hours."]}}